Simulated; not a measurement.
{"formula": "SrBiFeTiO6", "space_group": "R3", "property": "lattice thermal conductivity", "of": {"temperature_K": 300}, "method": {"name": "the phonons' Boltzmann equation with three-phonon, four-phonon and isotope scattering but none by spins, and wave-like tunnelling between branches, on forces from r²SCAN+U", "program": "The DFT code, phono3py 4.13 and FourPhonon 1.3, with our own scripts for the force constants", "known_error": "In our test of r²SCAN near 300 K on 44 crystals that are bonded in three dimensions, it lay typically 13% above single crystals' measured values and 50% above polycrystals', and one in ten was off by a factor of 2. None of those was a metal or a magnet, or held hydrogen."}, "notes": ["The crystal is taken as perfectly ordered, and any mixing of its elements on one kind of site, as in a solid solution, would usually lower the conductivity, and greatly if their masses differ widely.", "The conductivity is a mean over directions, for the perfect lattice as it is at 0 K, whether or not that survives to this temperature.", "The force constants were fitted to the forces in 70 randomly displaced supercells, with Born charges found by perturbation theory with PBEsol+U, on the crystal as relaxed in that, with a U of 3.5 eV on Fe.", "The strongest bonds set the cubic forces' share, which says little of a loosely held atom.", "The carriers' medians are weighted by the heat that each mode carries, and that of the free path needn't be the product of the other two. These medians follow whichever modes still carry the heat, so more scattering can raise them.", "Branches are counted from the lowest at each wavevector.", "The phonons' mesh has 1,215 wavevectors, and a listed mode's share of the heat is that of all its equivalent wavevectors together. The modes nearest Γ also stand for the longer waves that the mesh misses, so their shares, and those of the lowest frequencies, depend on the mesh.", "Tunnelling between branches is in the conductivity, and is left out of the shares of the heat and of the medians.", "An element's sites are numbered in the order in which the structure lists them.", "The heat capacity and the diffusivity too are the vibrations' alone.", "Wavevectors q are in the reciprocal axes of the conventional cell.", "The vibrations are calculated without spin–orbit coupling, which can shift them with such heavy atoms.", "The remaining notes are on the crystal's structure and ground state.", "In our tests on oxides, the gap in r²SCAN with a U missed measured ones by 0.5 eV on average, and was about as often too wide as too narrow.", "r²SCAN+U can choose the wrong magnetic order, or give one to a crystal that really has none."], "values": {"conductivity_W_per_m_K": 2.8, "conductivity_by_axis_W_per_m_K": {"a": 2.8, "b": 2.8, "c": 2.9}, "isotopically_pure_conductivity_W_per_m_K": 2.8, "conductivity_in_100_nm_grains_W_per_m_K": 2.0, "conductivity_by_axis_within_one_100_nm_grain_W_per_m_K": {"a": 2.1, "b": 2.1, "c": 1.8}, "frequency_below_which_heat_is_carried_in_100_nm_grains_cm-1": {"50%": 60, "90%": 248}, "percent_of_heat_by_the_lowest_three_branches_in_100_nm_grains": 69, "lattice_thermal_diffusivity_mm2_per_s": 1.0, "isochoric_heat_capacity_MJ_per_m3_K": 2.7, "heat_carriers": {"median_free_path_nm": 46, "median_speed_km_per_s": 3.0, "median_lifetime_ps": 9.9, "percent_of_heat_capacity_that_carries_half_the_heat": 0.25}, "frequency_below_which_heat_is_carried_cm-1": {"50%": 46, "90%": 209}, "percent_of_heat_by_frequency_cm-1": {"0 to 50": 53, "50 to 100": 27, "100 to 150": 4, "150 to 200": 5, "200 to 250": 4, "250 to 300": 2, "over 300": 4}, "percent_of_heat_by_branch": {"1": 17, "2": 32, "3": 30, "4": 2, "5": 1, "6": 2, "7 to 30": 16}, "modes_that_carry_the_most_heat": [{"branch": 3, "at": "q = (0, 0, 1/5)", "equivalent_wavevectors": 2, "frequency_cm-1": 29, "speed_km_per_s": 5.8, "lifetime_ps": 90, "percent_of_heat": 9.1}, {"branch": 2, "at": "q = (1/9, 0, 0)", "equivalent_wavevectors": 6, "frequency_cm-1": 26, "speed_km_per_s": 3.2, "lifetime_ps": 42, "percent_of_heat": 6.4}, {"branch": 3, "at": "q = (1/9, 0, 0)", "equivalent_wavevectors": 6, "frequency_cm-1": 46, "speed_km_per_s": 5.5, "lifetime_ps": 13, "percent_of_heat": 5.9}, {"branch": 2, "at": "q = (0, 1/9, 1/5)", "equivalent_wavevectors": 6, "frequency_cm-1": 33, "speed_km_per_s": 3.2, "lifetime_ps": 36, "percent_of_heat": 4.5}, {"branch": 2, "at": "q = (1/9, 0, 1/5)", "equivalent_wavevectors": 6, "frequency_cm-1": 30, "speed_km_per_s": 3.2, "lifetime_ps": 36, "percent_of_heat": 4.4}, {"branch": 1, "at": "q = (1/9, 0, 0)", "equivalent_wavevectors": 6, "frequency_cm-1": 24, "speed_km_per_s": 3.1, "lifetime_ps": 29, "percent_of_heat": 4.1}, {"branch": 1, "at": "q = (0, 1/9, 1/5)", "equivalent_wavevectors": 6, "frequency_cm-1": 31, "speed_km_per_s": 3.1, "lifetime_ps": 27, "percent_of_heat": 3.1}, {"branch": 3, "at": "q = (0, 1/9, 1/5)", "equivalent_wavevectors": 6, "frequency_cm-1": 51, "speed_km_per_s": 5.0, "lifetime_ps": 9.9, "percent_of_heat": 3.0}], "heat_capacity_weighted_anharmonic_linewidth_percent_of_frequency": 4.0, "cubic_forces_at_classical_thermal_displacements_percent_of_harmonic": 15, "four_phonon_percent_of_heat_carrying_phonons_scattering": 15, "tunnelling_percent_of_conductivity": 19}, "structure": {"cell": {"a": 5.59, "c": 13.739}, "sites": [["Sr", "3a", 0, 0, 0], ["Bi", "3a", 0, 0, 0.475], ["Fe", "3a", 0, 0, 0.7575], ["Ti", "3a", 0, 0, 0.2496], ["O", "9b", 0.0209, 0.558, 0.0221], ["O", "9b", 0.1142, 0.3377, 0.8492]], "relaxed_in": "r²SCAN+U (U = 2.5 eV on Fe and 1.4 eV on Ti)", "starting_structure": "a calculated one from the Materials Project"}, "ground_state": {"method": "r²SCAN+U", "program": "dft", "energy_above_hull_meV_per_atom": 21, "magnetic_order": "antiferromagnetic"}, "notes_on_the_results": {"notes": ["The forces are those of the antiferromagnetic state that was calculated, at 0 K. Its spins then have less symmetry than the crystal, so the fit averages the force constants over their domains, and misses the harmonic forces by 0.7%. Heat that the spins carry is left out, and so is their scattering of phonons. That scattering would lower the lattice's part, above all where the spins are disordered. In our test at 300 K, MnF₂, MnO and MnTe, and NiO and Fe₂O₃ with a U, came out at 0.7 to 1.4 times their measured conductivities, but Cr₂O₃ at 3.4 times.", "The conductivity would be 15% higher without four-phonon scattering, and unchanged in the relaxation-time approximation.", "Our own correction for the longest sound waves, which phono3py's mesh samples poorly, gives 14% of the conductivity.", "The grains' walls are taken to scatter every phonon. The conductivity in grains includes 0.53 W/(m K) of tunnelling, which was calculated again with the walls' scattering added to the modes' widths. The values by axis within one grain include tunnelling.", "Tunnelling isn't calculated again for the mean values without four-phonon scattering and with one isotope of each element, but is held at 0.53 W/(m K).", "By the fitted force constants, the lowest optical mode at Γ is 92 cm⁻¹, moving the atoms mostly perpendicular to c, with 47% of its kinetic energy on Bi and 33% on O (30% on O2); and the lowest mode of the waves that double the cell, at q = (0, 0, 3/2), is 51 cm⁻¹, moving the atoms mostly perpendicular to c, with 85% of its kinetic energy on Bi. A mode can be low because its atoms are heavy, so these shares needn't show which atom is held most loosely.", "A separate calculation of its harmonic spectrum, by frozen waves, found no imaginary mode at its own wavevectors."]}, "run_times": {"this_property": ["Drawing of randomly displaced supercells: 3 s on 4 vCPUs (AMD EPYC).", "r²SCAN+U single point, 74 runs (spin-polarised): from 13 s (60 atoms, 6 k-points) to 63 s (100 atoms, 2×2×2 k-mesh) on 16 vCPUs, summing to 40 min.", "PBEsol+U single point (20 atoms, 32 k-points, spin-polarised): 21 s on 4 vCPUs (AMD EPYC).", "PBEsol+U single point (20 atoms, 168 k-points, spin-polarised): 24 s on 16 vCPUs (AMD EPYC).", "PBEsol+U relaxation (20 atoms, 32 k-points, spin-polarised, 8 steps): 20 s on 16 vCPUs (AMD EPYC).", "PBEsol+U single point with band energies, 3 runs (20 atoms, 168 k-points, spin-polarised): from 30 s (bands at 30 k-points) to 64 s (bands at 155 k-points) on 16 vCPUs (AMD EPYC), summing to 2.4 min.", "PBEsol+U DFPT permittivity and Born charges with their ground state (20 atoms, 75 k-points, further k-points of its own for the field's response, spin-polarised): 2.7 min on 16 vCPUs (AMD EPYC).", "phono3py and FourPhonon, phonon Boltzmann transport with three-phonon scattering and randomly sampled four-phonon processes, after a fit of force constants to given forces (10 atoms, 1,215 three-phonon q-points): 3.6 min on 16 vCPUs (AMD EPYC).", "Together these used 13 vCPU-hours."]}}